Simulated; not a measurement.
{"formula": "Sr2Ca3Pd4", "space_group": "P2_1/c", "property": "orbital make-up of the electronic states", "method": {"name": "r²SCAN, with Löwdin's projections of the states", "program": "our DFT code", "known_error": "In our tests on 61 crystals, our DFT code and VASP agreed within 0.05 eV on a centre and 1 point on a share nine times in ten, but another choice of orbitals often changes a share by 10 to 60% of itself, and typically moves a centre by 0.1 eV, or by 0.3 for an early metal's d and 0.7 for a metal's p."}, "notes": ["Our DFT code projects the states on free atoms' orbitals, made orthogonal by Löwdin's method, and our own script averages over energy, so counts and shares are approximate.", "A shell's centre is the mean energy of the middle 80% of its filled states, over all its element's atoms, and its marks are the means around their 10% and 90% points. Its count includes its share of the bonds, so a formally empty shell has one too.", "Energies are from the Fermi level, and states are counted down to −12 eV. A shell may have gaps between its marks, so its centre is a mean and needn't be a level. Weight in a distant band can pull a mark far out, and the centre too.", "Densities of states are of both spins, and are converged to about 5%, except beside narrow peaks and in dips. Those at the Fermi level are averaged over about 0.1 eV, so beside a steep edge they take in its tail.", "The empty d shells of Sr and Ca are projected on for the shares, and not for the counts.", "The d shells of Sr and Ca are wide enough to take in part of the neighbours' states, so their weight at the Fermi level can be too high."], "caution": "Some of these results are doubtful; see the notes after them.", "values": {"filled_shells": {"Pd 4d": {"electrons_per_atom": 9.7, "centre_eV": -2.7, "lower_mark_eV": -3.4, "upper_mark_eV": -2.0}}, "states_at_the_fermi_level_per_eV_per_atom": 0.37, "mean_states_per_eV_per_atom_in_ranges_from_the_fermi_level": {"−1.5 to 0 eV": 0.39, "−0.3 to 0 eV": 0.38, "0 to 0.3 eV": 0.38, "0 to 1.5 eV": 0.55}, "shares_at_the_fermi_level_percent": {"Ca 3d": 26, "Sr 4d": 23, "Pd 4d": 9, "the rest": 42}, "states_at_the_fermi_level_per_eV_per_atom_of_its_element": {"Sr 4d": 0.38, "Ca 3d": 0.29, "Pd 4d": 0.076}}, "structure": {"cell": {"a": 7.96, "b": 7.965, "c": 7.759, "beta": 108.65}, "sites": [["Sr", "4e", 0.306, 0.1765, 0.4282], ["Ca", "2a", 0, 0, 0], ["Ca", "4e", 0.2558, 0.6718, 0.2493], ["Pd", "4e", 0.0017, 0.1239, 0.6227], ["Pd", "4e", 0.4161, 0.5353, 0.6276]], "relaxed_in": "r²SCAN", "starting_structure": "a calculated one from the Alexandria database"}, "ground_state": {"method": "r²SCAN", "program": "our DFT code", "energy_above_hull_meV_per_atom": 0, "magnetic_order": "none"}, "notes_on_the_results": {"notes": ["Within 1.5 eV of the Fermi level the density of states, per eV and atom and averaged over about 0.1 eV, is highest (0.91) at the upper end of that range. Within 1.5 eV of the Fermi level it is lowest (0.18) at −0.65 eV.", "The rest of the states lies in shells that aren't named, such as most elements' outer s, or in no orbital, as between the atoms. At the Fermi level it is so large that the named shells are a poor description. Most metals' empty p shells aren't projected on, so their neighbours' counts and shares take in part of that weight."]}, "run_times": {"this_property": ["Our DFT code, r²SCAN single point with density of states, 2 runs (18 atoms, 5×5×5 k-mesh, 9×9×9 k-mesh for the density of states): 2.4 to 2.7 min each on 16 vCPUs (Intel Xeon).", "Of these, the runs added for the analysis of the shells (methods run: r²SCAN) used 39 vCPU-minutes.", "Of these, the runs added for the analysis of the Fermi level (methods run: r²SCAN) used 43 vCPU-minutes.", "A calculation may also rest on runs that weren't added for it."]}}